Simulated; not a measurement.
{"formula": "Ba2RhPdGa6", "space_group": "R-3m", "property": "plasma frequency and Fermi velocity", "method": {"name": "r²SCAN", "program": "The DFT code and BoltzTraP2 26.3.1", "known_error": "In our tests on 28 metals, its plasma frequencies missed the measured ones by 13% in the median and were mostly too high, most of all in the magnets Fe and FeSn, at 1.7 and 2.6 times the measured."}, "notes": ["BoltzTraP2 interpolated the bands from 2045 irreducible k-points. The sums over the Fermi surface are at 300 K, without spin–orbit coupling. The plasma frequency is Drude's, unscreened. All electrons are taken to have one mean free path λ, which isn't calculated. Correlations that make electrons heavier are left out."], "structure": {"cell": {"a": 6.585, "c": 17.788}, "sites": [["Ba", "6c", 0, 0, 0.2061], ["Rh", "3a", 0, 0, 0], ["Pd", "3b", 0, 0, 0.5], ["Ga", "18h", 0.1343, 0.8657, 0.6159]], "relaxed_in": "r²SCAN", "starting_structure": "a calculated one from the Alexandria database"}, "values": {"plasma_frequency_eV": 2.47, "rms_fermi_velocity_1e5_m_per_s": 3.75, "resistivity_times_mean_free_path_1e-16_ohm_m2": 32.8, "lowest_plasma_frequency_eV": 2.28, "highest_plasma_frequency_eV": 2.56, "resistivity_times_mean_free_path_along_best_axis_1e-16_ohm_m2": 32.5, "resistivity_times_mean_free_path_along_worst_axis_1e-16_ohm_m2": 33.3}, "ground_state": {"method": "r²SCAN", "program": "dft", "energy_above_hull_meV_per_atom": 34, "magnetic_order": "none"}, "notes_on_the_results": {"notes": ["The plasma frequency is 2.56 eV in the ab plane and 2.28 along c, with a root mean square of 2.47. On their own k-mesh, these sums have 0.37 states per eV and atom at the Fermi level.", "The resistivity times λ is 32.5 × 10⁻¹⁶ Ω m² in the ab plane and 33.3 along c, with a harmonic mean of 32.8."]}, "run_times": {"this_property": ["r²SCAN single point with band energies (10 atoms, 6×6×6 k-mesh, bands at 44 k-points): 19 s on 4 vCPUs (AMD EPYC).", "r²SCAN single point with band energies, 8 runs (10 atoms, 6×6×6 k-mesh): from 10 s (bands at 111 k-points) to 45 s (bands at 2,045 k-points) on 16 vCPUs (AMD EPYC), summing to 2.8 min.", "BoltzTraP2, band interpolation and Boltzmann transport, 5 runs (10 atoms, 4 bands): from 2 s (44 irreducible k-points) to 26 s (2,045 irreducible k-points) on 4 vCPUs (AMD EPYC), summing to 40 s.", "Together these used 48 vCPU-minutes."]}}